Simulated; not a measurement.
{"series": "Exchange of hydroxide, oxide or water for H₃PO₄, to give As(V) with n × phosphate, at a net charge of −1", "what_changes": "the number of ligands, n", "about": "These values are gathered from the members' own records, and the series may have further members that aren't given here. A pair of members is compared in the methods that have both. The methods disagree on it if two put it in opposite orders, each by more than any stated margin, and it's otherwise too close to tell if one is within that margin. Signs are counted likewise. A percentage is null where the mean size is within the margin. Agreement between methods doesn't show that they're right.", "quantities": [{"quantity": "log₁₀ K of exchange, with 12 outer waters", "methods_and_checks": ["Single points in def2-TZVPD and SMD water, with any CCSD(T) in a local approximation (DLPNO) and near its basis limit, on B3LYP-D4's structures and vibrations of the lowest forms that a learned potential proposed, at 25 °C. Any CCSD(T) has ωB97M-V's outer waters. All methods share their arrangements, which scatter by about 6 kJ/mol a solute, so small differences between members may be chance. We found too few measured constants of this sort to check it. As a rough guide, this is the check of our binding constants. Against 553 binding constants that were measured, or follow from measured constants, ωB97M-V's values with 12 outer waters were 2.5 powers of ten off on average (50% of their mean size), with a mean error of +1.8."], "members": [{"member": "n = 1", "note": "[AsO₂(OH)₂]⁻ + H₃PO₄ ⇌ [As(HPO₄)(OH)₄]⁻.", "ωB97M-V": -4.9, "PBE0-D3(BJ)": -8.7, "r²SCAN-D4": -8.3, "CCSD(T)": -8.4}, {"member": "n = 2", "note": "[As(HPO₄)(OH)₄]⁻ + H₃PO₄ ⇌ [As(H₂PO₄)₂(OH)₄]⁻.", "ωB97M-V": -4.3, "PBE0-D3(BJ)": -5.5, "r²SCAN-D4": -5.0}], "agreement": {"margin": 0.5, "all methods": {"on_each_member's_sign": {"agree": 2, "disagree": 0}, "on_each_pair's_order": {"agree": 1, "disagree": 0}}, "PBE0-D3(BJ) against ωB97M-V": {"on_each_member's_sign": {"agree": 2, "disagree": 0}, "on_each_pair's_order": {"agree": 1, "disagree": 0}, "mean_difference": -2.5, "mean_absolute_difference_as_percent_of_the_mean_size": 54.3, "mean_absolute_difference_in_changes_between_members_as_percent_of_their_mean_size": 433.3}, "r²SCAN-D4 against ωB97M-V": {"on_each_member's_sign": {"agree": 2, "disagree": 0}, "on_each_pair's_order": {"agree": 1, "disagree": 0}, "mean_difference": -2.05, "mean_absolute_difference_as_percent_of_the_mean_size": 44.6, "mean_absolute_difference_in_changes_between_members_as_percent_of_their_mean_size": 450.0}}}, {"quantity": "log₁₀ K of exchange, with no outer waters", "methods_and_checks": ["Single points in def2-TZVPD and SMD water, with any CCSD(T) in a local approximation (DLPNO) and near its basis limit, on B3LYP-D4's structures and vibrations of the lowest forms that a learned potential proposed, at 25 °C. Each species' form was chosen by ωB97M-V, allowing for outer waters, and so needn't be its lowest without them, or in another method. We found too few measured constants of this sort to check it. As a rough guide, this is the check of our binding constants. Against 553 binding constants that were measured, or follow from measured constants, ωB97M-V's values with no outer waters were 9.3 powers of ten off on average (185% of their mean size), with a mean error of +9.3."], "members": [{"member": "n = 1", "note": "[AsO₂(OH)₂]⁻ + H₃PO₄ ⇌ [As(HPO₄)(OH)₄]⁻.", "ωB97M-V": 1.5, "PBE0-D3(BJ)": 1.7, "r²SCAN-D4": 2.5, "LC-ωPBE-D3(BJ)": 1.8, "CCSD(T)": -1.9}, {"member": "n = 2", "note": "[As(HPO₄)(OH)₄]⁻ + H₃PO₄ ⇌ [As(H₂PO₄)₂(OH)₄]⁻.", "ωB97M-V": 0.9, "PBE0-D3(BJ)": 1.1, "r²SCAN-D4": 2.1, "LC-ωPBE-D3(BJ)": 1.0}], "agreement": {"margin": 0.5, "all methods": {"on_each_member's_sign": {"agree": 1, "disagree": 1}, "on_each_pair's_order": {"agree": 0, "disagree": 0, "too_close_to_tell": 1}}, "PBE0-D3(BJ) against ωB97M-V": {"on_each_member's_sign": {"agree": 2, "disagree": 0}, "on_each_pair's_order": {"agree": 1, "disagree": 0}, "mean_difference": 0.2, "mean_absolute_difference_as_percent_of_the_mean_size": 16.7, "mean_absolute_difference_in_changes_between_members_as_percent_of_their_mean_size": 0.0}, "r²SCAN-D4 against ωB97M-V": {"on_each_member's_sign": {"agree": 2, "disagree": 0}, "on_each_pair's_order": {"agree": 0, "disagree": 0, "too_close_to_tell": 1}, "mean_difference": 1.1, "mean_absolute_difference_as_percent_of_the_mean_size": 91.7, "mean_absolute_difference_in_changes_between_members_as_percent_of_their_mean_size": 33.3}, "LC-ωPBE-D3(BJ) against ωB97M-V": {"on_each_member's_sign": {"agree": 2, "disagree": 0}, "on_each_pair's_order": {"agree": 1, "disagree": 0}, "mean_difference": 0.2, "mean_absolute_difference_as_percent_of_the_mean_size": 16.7, "mean_absolute_difference_in_changes_between_members_as_percent_of_their_mean_size": 33.3}}}, {"quantity": "the product's shortest bond from the centre to that ligand, in Å", "methods_and_checks": ["B3LYP-D4 in C-PCM water, with no outer waters. Each species' form was chosen by ωB97M-V, allowing for outer waters, and so needn't be its lowest without them, or in another method."], "members": [{"member": "n = 1", "note": "In [As(HPO₄)(OH)₄]⁻.", "B3LYP-D4": 1.883}, {"member": "n = 2", "note": "In [As(H₂PO₄)₂(OH)₄]⁻.", "B3LYP-D4": 1.87}]}]}